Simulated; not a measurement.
{"formula": "AgSbTe2", "space_group": "R-3m", "property": "core-level shift in X-ray photoemission", "of": {"line": "Sb 3d", "reference": "antimony, in space group 166"}, "method": {"name": "r²SCAN without spin–orbit coupling, with a core electron lifted to the Fermi level on one atom in a supercell of 64 atoms, and the valence electrons relaxed (ΔSCF). Our own script subtracts the reference crystal's result", "program": "VASP 6.6.1", "known_error": "In our tests on 43 lines of metals it missed the measured shifts by 0.3 eV on average, and Pd's and Pt's in intermetallics were about 0.6 too high."}, "notes": ["A positive shift is a higher binding energy than the reference's. The initial-state part is from the level's depth in the ground state, and the screening part is positive where the hole is screened less well than in the reference. Satellites, vibrations and surfaces are left out.", "The level's depth is from the crystal's own cell, and the screening part from two runs of the supercell with the same settings, with the hole and without. There the hole's atom is a species of its own, and the others may have softer PAW files.", "The reference was calculated at its measured structure.", "The remaining notes are on the crystal's structure and ground state.", "r²SCAN+rVV10 puts Cu's and Ag's filled d levels too high, so such a compound's gap is typically 0.6 to 1.1 eV too narrow, and can close."], "values": {"binding_energy_from_the_fermi_level_eV": 528.41, "binding_energy_shift_eV": 0.21, "initial_state_part_eV": 0.27, "screening_part_eV": -0.06, "counted_from": "the Fermi level", "reference_counted_from": "the Fermi level"}, "structure": {"cell": {"a": 4.314, "c": 20.698}, "sites": [["Ag", "3a", 0, 0, 0], ["Sb", "3b", 0, 0, 0.5], ["Te", "6c", 0, 0, 0.2541]], "relaxed_in": "r²SCAN+rVV10", "starting_structure": "a calculated one from the Materials Project"}, "ground_state": {"method": "r²SCAN+rVV10", "program": "our DFT code", "energy_above_hull_meV_per_atom": 11, "magnetic_order": "none"}, "run_times": {"this_property": ["VASP, r²SCAN ground state with its core levels, 2 runs: 48 s (2 atoms, 3,584 k-points) and 2.5 min (4 atoms, 2,048 k-points) on 16 vCPUs.", "VASP, r²SCAN ΔSCF core-level binding energy from a ground state and a core-hole run, 2 runs (3×3×3 k-mesh): 2.2 min (32 atoms) and 15 min (64 atoms) on 16 vCPUs (AMD EPYC).", "Together these used 5.4 vCPU-hours.", "Its runs, timed or not, include those on its reference."]}}